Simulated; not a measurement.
{"formula": "C20H11ClN2O2", "space_group": "P-1", "property": "relaxed structure and formation energy", "method": {"name": "r²SCAN+rVV10", "program": "dft", "known_error": "On molecular and organic crystals with hydrogen in our tests, none with a Hubbard U, it put 14 formation energies 0.1 eV per atom below their measured enthalpies, and made volumes 5% too small, on average. Its competing phases and elements may have used any of our builds. Put on one zero, their energies agreed within 0.13 meV per atom in nine of ten, but about one magnetic run in fifty ended in another state."}, "notes": ["The hull is built from a list of measured and predicted phases of these elements, in the same method. Most of those were relaxed by a learned potential and then loosely by DFT, which in a few left the potential's cell as it was.", "The formation energy leaves out zero-point energy, which matters with so much hydrogen.", "The cohesive energy is relative to free atoms, and not to free molecules.", "An organic compound can lie far above the hull and still keep, since its bonds change only over high barriers.", "The groups are judged by their atoms' distances, and leave out bonds to metals.", "A label such as C1 counts that element's sites, in the structure's order.", "The formation energy is relative to graphite, H₂ molecules, O₂ molecules, N₂ molecules and Cl₂ molecules.", "Our list of phases has no other structure of this formula, so none was compared.", "In a crystal of molecules, the gap in r²SCAN+rVV10 was typically 35 to 45% narrower than by G₀W₀ in our tests."], "values": {"formation_energy_eV_per_atom": -0.058, "energy_above_hull_meV_per_atom": 279, "cohesive_energy_eV_per_atom": 5.52, "band_gap_eV": 2.83, "gap_is_direct": true, "least_direct_gap_eV": 2.83, "density_g_per_cm3": 1.58, "volume_Å3_per_atom": 10.1, "magnetic_order": "none", "covalent_groups_of_non_metals_per_formula_unit": {"C20H11ClN2O2": 1}, "dimensions_of_bonding": 0, "is_polar": false, "nearest_neighbours_Å": {"C–H": 1.08, "C–O": 1.22, "C–N": 1.3, "C–C": 1.38, "C–Cl": 1.74}, "neighbours": {"C1, C2, C3, C5, C6, C7, C9, C12, C13, C16 and C19": "1 H at 1.08 Å and 2 C at 1.38 to 1.40 Å (C–C–C 119 to 121°)", "C4": "2 C at 1.38 and 1.39 Å (122° apart) and 1 Cl at 1.74 Å", "C8 and C18": "2 C at 1.39 to 1.41 Å and 1 N at 1.37 to 1.43 Å", "C10": "1 O at 1.22 Å, 1 N at 1.42 Å and 1 C at 1.45 Å", "C11 and C15": "2 C at 1.38 to 1.40 Å and 1 O at 1.38 to 1.39 Å", "C14 and C17": "3 C at 1.40 to 1.47 Å", "C20": "2 N at 1.30 and 1.39 Å and 1 C at 1.47 Å", "H1, H2, H3, H4, H5, H6, H7, H8, H9, H10 and H11": "1 C at 1.08 Å", "O1": "1 C at 1.22 Å", "O2": "2 C at 1.38 and 1.39 Å (111° apart)", "N1": "2 C at 1.30 and 1.37 Å (119° apart)", "N2": "3 C (1 at 1.39, 1 at 1.42 and 1 at 1.43 Å)", "Cl": "1 C at 1.74 Å"}, "lowest_mixture_of_other_formulas": [{"formula": "C", "share_of_atoms": 0.556}, {"formula": "NH3·H2O", "space_group": "Pbca", "share_of_atoms": 0.194, "formation_energy_eV_per_atom": -0.675}, {"formula": "NH4Cl", "space_group": "P-43m", "share_of_atoms": 0.167, "formation_energy_eV_per_atom": -0.706, "structure_is_from": "the Materials Project"}, {"formula": "H2O", "space_group": "R-3", "share_of_atoms": 0.083, "formation_energy_eV_per_atom": -1.067, "structure_is_from": "the Materials Project"}], "energy_above_that_mixture_meV_per_atom": 279}, "structure": {"cell": {"a": 8.759, "b": 9.143, "c": 10.461, "alpha": 68.07, "beta": 88.58, "gamma": 70.41}, "sites": [["C", "2i", 0.0343, 0.3388, 0.1929], ["C", "2i", 0.0725, 0.28, 0.0868], ["C", "2i", 0.1377, 0.4007, 0.2379], ["C", "2i", 0.145, 0.0361, 0.689], ["C", "2i", 0.1754, 0.0525, 0.8117], ["C", "2i", 0.2174, 0.2784, 0.0293], ["C", "2i", 0.237, 0.8972, 0.6622], ["C", "2i", 0.2819, 0.4018, 0.179], ["C", "2i", 0.306, 0.929, 0.9066], ["C", "2i", 0.3107, 0.6377, 0.2164], ["C", "2i", 0.3213, 0.3376, 0.0765], ["C", "2i", 0.3376, 0.3713, 0.5811], ["C", "2i", 0.3488, 0.849, 0.2931], ["C", "2i", 0.3676, 0.7711, 0.7584], ["C", "2i", 0.402, 0.7911, 0.8794], ["C", "2i", 0.4033, 0.2181, 0.5684], ["C", "2i", 0.4115, 0.6915, 0.2839], ["C", "2i", 0.4293, 0.4186, 0.6564], ["C", "2i", 0.4411, 0.8944, 0.3663], ["C", "2i", 0.4503, 0.6162, 0.7339], ["H", "2i", -0.0107, 0.2369, 0.048], ["H", "2i", 0.0781, 0.6596, 0.7608], ["H", "2i", 0.0974, 0.1603, 0.8311], ["H", "2i", 0.1057, 0.4514, 0.3174], ["H", "2i", 0.2093, 0.8836, 0.568], ["H", "2i", 0.2155, 0.4571, 0.5343], ["H", "2i", 0.227, 0.9322, 0.2439], ["H", "2i", 0.2529, 0.2331, 0.9471], ["H", "2i", 0.3349, 0.9376, 1.003], ["H", "2i", 0.3319, 0.1839, 0.5087], ["H", "2i", 0.3928, 1.0166, 0.3734], ["O", "2i", 0.1715, 0.7227, 0.1608], ["O", "2i", 0.4689, 0.328, 0.0227], ["N", "2i", 0.3605, 0.5681, 0.6729], ["N", "2i", 0.3851, 0.4719, 0.2214], ["Cl", "2i", 0.0078, 0.8029, 0.4374]], "relaxed_in": "r²SCAN+rVV10", "before_relaxation": {"source": "a measured one from the Crystallography Open Database", "space_group": "P-1", "cell": {"a": 8.873, "b": 9.346, "c": 10.699, "alpha": 68.97, "beta": 88.64, "gamma": 69.79}, "sites": [["C", "2i", 0.0472, 0.3351, 0.184], ["C", "2i", 0.089, 0.2787, 0.081], ["C", "2i", 0.1463, 0.3949, 0.232], ["C", "2i", 0.1467, 0.0354, 0.6842], ["C", "2i", 0.1715, 0.0523, 0.8044], ["C", "2i", 0.2323, 0.2761, 0.0281], ["C", "2i", 0.2386, 0.898, 0.6595], ["C", "2i", 0.2895, 0.3957, 0.1772], ["C", "2i", 0.2963, 0.931, 0.8991], ["C", "2i", 0.313, 0.6293, 0.2147], ["C", "2i", 0.3324, 0.3334, 0.0773], ["C", "2i", 0.3439, 0.3719, 0.5877], ["C", "2i", 0.3462, 0.8395, 0.2892], ["C", "2i", 0.3637, 0.7741, 0.7556], ["C", "2i", 0.3926, 0.7954, 0.8739], ["C", "2i", 0.4112, 0.221, 0.5771], ["C", "2i", 0.4107, 0.6846, 0.2813], ["C", "2i", 0.4329, 0.4209, 0.6603], ["C", "2i", 0.4361, 0.886, 0.3597], ["C", "2i", 0.448, 0.6193, 0.7333], ["H", "2i", 0.0201, 0.2423, 0.047], ["H", "2i", 0.048, 0.667, 0.7784], ["H", "2i", 0.1053, 0.1438, 0.821], ["H", "2i", 0.117, 0.4344, 0.3008], ["H", "2i", 0.2174, 0.8879, 0.579], ["H", "2i", 0.2398, 0.4412, 0.547], ["H", "2i", 0.2433, 0.9109, 0.2472], ["H", "2i", 0.2616, 0.2359, 0.9597], ["H", "2i", 0.3154, 0.9407, 0.9802], ["H", "2i", 0.3532, 0.1902, 0.5267], ["H", "2i", 0.3941, 0.9894, 0.3649], ["O", "2i", 0.1766, 0.7114, 0.1595], ["O", "2i", 0.4814, 0.3232, 0.028], ["N", "2i", 0.3605, 0.5709, 0.6748], ["N", "2i", 0.3885, 0.4667, 0.2215], ["Cl", "2i", 0.0017, 0.8062, 0.4411]]}}, "measured": ["Measured at an unlisted temperature: a = 8.873 Å, b = 9.346 Å, c = 10.699 Å, α = 68.97°, β = 88.64° and γ = 69.79° (Zhang et al., Organic & biomolecular chemistry, 2018; COD 7156102). The relaxed volume is 5.8% smaller. In the measured cell, the relaxed fractional coordinates put every atom but H within 0.16 Å of its measured place, and every H within 0.33 Å. A measured place of H is often rough, above all where it was found with X-rays, which hardly see H and put it too near the atom that it is bonded to."], "notes_on_the_results": {"notes": ["DFT reaches this structure both by itself and after a learned potential has taken the relaxation's first steps. No distortion of lower symmetry was looked for, except any that an order of spins or orbitals brings, so the crystal may be unstable against one.", "Its volume ends 6% smaller than in the measured structure from which it began. The calculation leaves out thermal and zero-point expansion.", "The strongest bonds, judged by their lengths, form separate C₂₀H₁₁O₂N₂Cl groups, and the shortest contact between those is H–H at 2.25 Å. Between atoms other than H it is O–N at 3.07 Å.", "No moments survive from a start with parallel spins.", "The band gap is direct, at the zone-boundary point k = (0, 0.5, 0.5). Here k is in the reciprocal axes of the conventional cell."]}, "run_times": {"relaxation_and_ground_state": ["The learned potential PET-MAD, first guess at the structure, which DFT may not use (72 atoms): 71 s on 4 vCPUs (AMD EPYC).", "r²SCAN+rVV10 single point, 2 runs (72 atoms, spin-polarised): 34 s (12 k-points) and 48 s (18 k-points) on 16 vCPUs (Intel Xeon).", "r²SCAN+rVV10 relaxation, 3 runs (72 atoms): from 62 s (12 k-points, 13 steps) to 66 s (60 k-points, 2 steps) on 16 vCPUs (Intel Xeon), summing to 3.2 min.", "r²SCAN+rVV10 single point with band energies, 2 runs (72 atoms, 18 k-points): 17 s (bands at 7 k-points) and 25 s (bands at 68 k-points) on 16 vCPUs.", "Together these used 90 vCPU-minutes."]}}